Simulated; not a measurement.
{"formula": "Mg3In3Sn", "space_group": "P6_3/m", "property": "Mössbauer parameters", "of": {"nucleus": "119Sn"}, "method": {"name": "r²SCAN", "program": "dft", "known_error": "In our tests its isomer shifts missed 27 measured ones by 0.12 mm/s on average, and its splittings were typically a quarter off, and too large for tin(II)."}, "notes": ["The parameters are for atoms at rest. Velocities are for the γ ray of 23.87 keV. The splitting has the sign of eQVzz, for the excited level's tabulated quadrupole moment Q of −132 mb (Stone, IAEA, INDC(NDS)-0833, 2021).", "The isomer shift is against CaSnO₃ or SnO₂, from the density at the nucleus by a straight line that is fitted to the measured shifts of 27 sites. How well it ranks similar crystals hasn't been tested.", "Spin–orbit coupling is left out, which can move the gradients at and beside In and Sn. In our tests it moved some heavy elements' by next to nothing, and Bi's in Bi₂Se₃ by over half."], "structure": {"cell": {"a": 8.414, "c": 5.53}, "sites": [["Mg", "6h", 0.0478, 0.24, 0.25], ["In", "6h", 0.4632, 0.3651, 0.25], ["Sn", "2c", "1/3", "2/3", 0.25]], "relaxed_in": "r²SCAN", "starting_structure": "a calculated one from the Alexandria database"}, "values": {"sites": {"Sn": {"isomer_shift_mm_per_s": 2.74, "quadrupole_splitting_mm_per_s": -0.68, "Vzz_1e21_V_per_m2": 8.15, "asymmetry": 0, "Vzz_axis": "along c"}}}, "ground_state": {"method": "r²SCAN", "program": "dft", "energy_above_hull_meV_per_atom": 142, "magnetic_order": "none"}, "notes_on_the_results": {"notes": ["At Sn, a coarser mesh of k-points changes the quadrupole splitting by 0.05 mm/s.", "By Löwdin's projections, Sn's valence shell holds 1.62 s and 2.62 p electrons, of which the p orbital along the axis of Vzz holds 0.74 electrons, and the two across it 0.94 each on average. These counts move charge from anions to cations, so they compare only between sites with like neighbours, and to about 0.03 electron. In our tests such counts followed large changes of a gradient, but not always those of about 10%. In a few test crystals an s electron was worth about +3.6 mm/s of shift, and a p electron −0.4."]}, "run_times": {"this_property": ["r²SCAN single point with electric field gradients, 2 runs (14 atoms): 11 s (324 k-points) and 19 s (768 k-points) on 16 vCPUs (Intel Xeon).", "r²SCAN single point (14 atoms, 324 k-points): 22 s on 16 vCPUs (Intel Xeon).", "Together these used 14 vCPU-minutes."]}}